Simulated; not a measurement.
{"formula": "Co3ZnB2", "space_group": "C2/m", "property": "magnetic ground state among collinear orders", "method": {"name": "r²SCAN", "program": "dft", "known_error": "On metals of V to Ni other than oxides and halides in our tests, it told rightly whether a magnet has a net moment or is an antiferromagnet in 82 of 96, made strong magnets' net moments 14% too large on average, and gave moments to 13 of 22 that have no magnetic order. Its competing phases and elements may have used any of our builds. Put on one zero, their energies agreed within 0.13 meV per atom in nine of ten, but about one magnetic run in fifty ended in another state."}, "notes": ["The moments are spins alone, and a site's is that within a sphere whose radius is about 0.4 of its atom's shortest bond.", "A label such as Co1 counts that element's sites, in the structure's order.", "r²SCAN puts the magnetic metals Cr, Fe and Co too low in energy beside many of their compounds, so one that has been made can seem unstable, most of all where that element is among its competing phases.", "Plain r²SCAN's moments in the antiferromagnetic metals that we tested were about right where the measured ones are large, but 1 to 2 μB too high where those are about 2 μB or less. Plain r²SCAN also gives moments, small or large, to many metals that have no magnetic order."], "caution": "Some of these results are doubtful; see the notes after them.", "structure": {"cell": {"a": 9.671, "b": 2.696, "c": 8.526, "beta": 100.63}, "sites": [["Co", "4i", 0.0121, 0, 0.2119], ["Co", "4i", 0.1343, 0, 0.5009], ["Co", "4i", 0.287, 0, 0.246], ["Zn", "4i", 0.3638, 0, 0.9799], ["B", "4i", 0.3406, 0, 0.6829], ["B", "4i", 0.4847, 0, 0.386]], "relaxed_in": "r²SCAN", "starting_structure": "a calculated one, made by putting other elements into a structure from the Materials Project or the Crystallography Open Database and relaxing it with the learned potential PET-OMat"}, "values": {"magnetic_order": "antiferromagnetic", "kind_of_order_is_decided_in_this_method": true, "net_moment_μB_per_formula_unit": 0.0, "site_moments_μB": {"Co1": [0.8, -0.8], "Co2": [0.91, -0.91], "Co3": [1.1, -1.1]}, "list_of_orders": [{"order": "the ground state's order (spins opposed in none of the Co1–Co2 pairs at 2.52 Å, none of the Co2–Co3 pairs at 2.54 Å, 2/3 of the Co2–Co2 pairs at 2.60 Å and none of the Co1–Co1 pairs at 3.55 Å)", "energy_meV_per_magnetic_atom": -9.9}, {"order": "spins opposed in none of the Co1–Co2 pairs at 2.52 Å, none of the Co2–Co3 pairs at 2.54 Å, 2/3 of the Co2–Co2 pairs at 2.60 Å and all of the Co1–Co1 pairs at 3.55 Å", "energy_meV_per_magnetic_atom": -8.1}, {"order": "spins opposed in all of the Co1–Co2 pairs at 2.52 Å, none of the Co2–Co3 pairs at 2.54 Å, none of the Co2–Co2 pairs at 2.60 Å and none of the Co1–Co1 pairs at 3.55 Å", "energy_meV_per_magnetic_atom": -0.7}, {"order": "parallel spins", "energy_meV_per_magnetic_atom": 0}]}, "ground_state": {"method": "r²SCAN", "program": "dft", "energy_above_hull_meV_per_atom": 43}, "notes_on_the_results": {"notes": ["By their coarse meshes of k-points, the list's energies can be several meV off.", "Spins are parallel out to 2.59 Å, and opposed in all of the Co2–Co2 pairs at 2.62 Å and in 1/3 of the Co1–Co3 pairs at 2.62 Å.", "This is the lowest state found from 46 collinear starts. The list's distances and energies, per Co, are from rougher runs with fewer k-points, on the structure relaxed from parallel spins. With the two compared states relaxed and with the full k-points, this state lies 22 meV per Co below parallel spins. The list leaves out further states, from +0.1 up.", "This order ends lower than in the list, after a relaxation that strains the crystal by up to 2.9% and shifts atoms by up to 0.11 Å."]}}